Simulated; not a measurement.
{"formula": "BaAgB9O15", "space_group": "R3c", "property": "spontaneous polarisation and its reversal", "method": {"name": "r²SCAN, by the Berry phase along a path from a relaxed non-polar structure, at 0 K", "program": "The DFT code, with our own scripts for that structure, the path, the branch and the barrier", "known_error": "No measurement tests this route's polarisation, but those of 22 ferroelectric phases were typically 28% from the measured ones in our tests."}, "notes": ["The polarisation by this route is the change from the reference, a non-polar structure halfway to the reversed crystal, on the one branch that the Berry phase follows over 10 points of a path from there to the crystal, which are interpolated and not relaxed. It is the charge that this route carries, and one that moves other atoms, or turns whole molecules, can give another size or the opposite sign.", "The reference was relaxed with its symmetry held, and is given with its own axes, origin and order of sites.", "The shifts of the crystal's sites run from the reference to the crystal, and are measured from the mean of the O atoms.", "The reference is the top of the path. Another route could be easier.", "The ideal field comes from the path's steepest slope of the energy against the polarisation, with the whole crystal turning over at once. Real crystals switch at far lower fields, by moving the walls between domains, if they don't break down first.", "References were sought only in the crystal's primitive cell. An antipolar order that needs a larger cell wasn't tried, and could lie far lower, even below the crystal.", "The search can miss a real ferroelectric, as in our tests it did NaNO₂, which reverses by turning its groups.", "The remaining notes are on the crystal's structure and ground state.", "r²SCAN puts Cu's and Ag's filled d levels too high, so such a compound's gap is typically 0.8 to 1.5 eV too narrow, and can close."], "caution": "Some of these results are doubtful; see the notes after them.", "values": {"spontaneous_polarisation_μC_per_cm2": null, "switching_barrier_upper_bound_meV_per_atom": 3.6, "polar_well_depth_upper_bound_meV_per_atom": 3.6, "ideal_switching_field_upper_bound_MV_per_cm": 7.4, "polarisation_by_this_route_μC_per_cm2": 13.0, "its_components_along_the_axes_μC_per_cm2": {"c": 13.0}, "quanta_between_branches_μC_per_cm2": {"c": 43.9}, "shifts_along_the_polarisation_Å": {"Ag": 1.39, "Ba": 0.63, "B1": 0.02, "B2": 0.02, "B3": -0.04, "O1": 0.0, "O2": 0.06, "O3": -0.01, "O4": -0.04, "O5": -0.01}, "reference_band_gap_eV": 4.45, "reference_energy_above_the_crystal_meV_per_atom": 3.6, "reference_structure": {"space_group": "R-3c", "cell": {"a": 11.449, "c": 17.173}, "sites": [["Ag", "6a", 0, 0, 0.25], ["Ba", "6b", 0, 0, 0], ["B", "18e", 0.4403, 0, 0.25], ["B", "36f", 0.0468, 0.4477, 0.8571], ["O", "18e", 0.1944, 0, 0.25], ["O", "36f", 0.0067, 0.254, 0.969], ["O", "36f", 0.0923, 0.5364, 0.7975]]}}, "structure": {"cell": {"a": 11.238, "c": 17.462}, "sites": [["Ag", "6a", 0, 0, 0.009], ["Ba", "6a", 0, 0, 0.2153], ["B", "18b", 0.0539, 0.4504, 0.0374], ["B", "18b", 0.1075, 0.3351, 0.7636], ["B", "18b", 0.1188, 0.3804, 0.1528], ["O", "18b", 0.0082, 0.2522, 0.1481], ["O", "18b", 0.0866, 0.4097, 0.3804], ["O", "18b", 0.094, 0.5353, 0.976], ["O", "18b", 0.1507, 0.4744, 0.0936], ["O", "18b", 0.2041, 0.4272, 0.2143]], "relaxed_in": "r²SCAN", "starting_structure": "a guess, made by putting other elements into another crystal's structure, and relaxing or resizing it with learned potentials"}, "ground_state": {"method": "r²SCAN", "program": "dft", "energy_above_hull_meV_per_atom": 0, "magnetic_order": "none"}, "notes_on_the_results": {"notes": ["The polarisation is given as this route's and not as the crystal's, since only long routes were found, and those can differ widely in the charge that they carry.", "The path has a gap at every point that was calculated.", "The search found only far references, which take a large shear, or a shift of over 1.2 Å for some atom or 0.56 Å as a root mean square. A real crystal may well not switch by so long a route."]}, "run_times": {"this_property": ["r²SCAN relaxation (52 atoms, 3×3×3 k-mesh, 6 steps): 16 s on 16 vCPUs (Intel Xeon).", "r²SCAN single point (52 atoms, 80 k-points): 13 s on 16 vCPUs (AMD EPYC).", "r²SCAN single point with band energies, 2 runs (52 atoms, 3×3×3 k-mesh): 14 s (bands at 28 k-points) and 15 s (bands at 15 k-points) on 16 vCPUs (AMD EPYC).", "r²SCAN single point with Berry-phase polarisation, 10 runs (52 atoms, 3×3×3 k-mesh): 36 to 77 s each on 4 vCPUs (Intel Xeon), summing to 10 min.", "Together these used 57 vCPU-minutes."]}}